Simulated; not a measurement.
{"step": "RuO(acac)* → RuO* + acac*", "abbreviations": {"acac": "acetylacetonate, C5H7O2"}, "face": "Ru(0001)", "about": "Part of a network of reactions for the thermal atomic layer deposition of Ru on itself. The slab was cut from the crystal at rev-vdW-DF2's lattice (a = 2.711, c = 4.276 Å), and is 6.4 Å thick, with its lowest 50% of atoms held. In rev-vdW-DF2's tests of this slab with Cl, CO and an adatom, a finer k-mesh than the energies' moved an energy of adsorption by up to 0.01 eV (0.5%), a wider cell (where the site was the same) by 0.01 eV (0.6%), and more held layers by 0.07 eV (3.3%), where the percentages are of those energies' mean size.", "method": "Plane-wave PAW DFT in our DFT code. rev-vdW-DF2 made the structures and vibrations, from starts that learned potentials proposed, and r²SCAN+rVV10, optB88-vdW and RPBE are single points on those structures. optB88-vdW is close kin to rev-vdW-DF2, so their agreement shows little, and RPBE has no dispersion, so it binds large fragments too weakly. A star marks what is adsorbed. Each fragment is alone in its cell on a clean face, where a film that grows is crowded and rough. Energies are electronic, with no zero-point energy unless they say so. The slab is Ru64, with its lowest 32 atoms held, in a cell of 1.02 nm² by 27.5 Å, with a dipole correction. Its k-mesh is 2×2 shifted for structures and 3×3 shifted for energies, which are extrapolated from a Gaussian smearing of 0.2 eV. Each energy had a search for lower electronic states. rev-vdW-DF2's also tested for a magnet, and the other methods have spin only where it found one. Wavenumbers are with the slab held still, so by the reduced mass the stretch of a bond to one of its atoms is too low, by up to about half where that atom is much the lighter. Reactants and products are each at their lowest found, and apart, from runs that aren't among those timed here. Atoms count as bonded within 1.22 times the sum of their covalent radii plus 0.1 Å, and hollows of different stacking aren't told apart.", "search": "The learned potential PET-MAD began 32 scans, and refined the lowest, which it also tried at 24 other places. Another learned potential climbed from 32 copies of the lowest tops. DFT tried 1 of the lowest paths, and a lower one may exist. Moves between sites and conformers are taken to be faster than the step. One calculator jumped between all these structures, which is the likely cause of any warning on its trajectory's energy.", "known_errors": ["Against 15 barriers of small molecules on Ru, Rh, Ir and NiAl, derived from measurements (three are those of functionals that match molecular beams, one of them RPBE), the mean absolute error was 0.41 eV (46% of the mean size) in rev-vdW-DF2, 0.50 (55%) in r²SCAN+rVV10, 0.35 (39%) in optB88-vdW and 0.16 (18%) in RPBE. On average rev-vdW-DF2 put the 7 from the gas 0.56 eV (77%) too low, the 5 splittings on the surface 0.29 eV (31%) too low and the 3 recombinations 0.28 eV (22%) too high. In rev-vdW-DF2, 29 differences between them of over 0.2 eV (0.87 on average) were 58% off, and 86% had the right sign. So rev-vdW-DF2 missed our pass mark (0.2 eV and 25%, with differences under 50% off and 85% right in sign). RPBE met it. Trends between faces are barely tested. No measured case had a halogen, a precursor or a large ligand, or was on Mo or a silicide.", "In all 26 whole reactions that were checked against tabulated enthalpies (of metal halides, carbonyls and RuO₄), all four methods put the way from the gaseous precursor to the film too far uphill, by a mean 1.6 to 1.9 eV a molecule (47% to 57% of the mean size). Their spread doesn't show this error, and how it's shared among the steps is unknown.", "A random 162 steps were searched again on PET-MAD alone, about three times as hard and from another seed. In rev-vdW-DF2 its top was over 0.1 eV lower (about 14% of a typical barrier) in 24, and that much higher in 11. Only 10 of the lower ones were converged saddles that lead to the products, and those were at most 0.5 eV lower.", "As a test of the program alone, VASP made r²SCAN+rVV10 single points on the same structures for 1099 steps of smaller fragments without spin. Its barriers differed from our DFT code's by a mean 0.004 eV (0.6% of their mean size), and by at most 0.03."], "outcome": "The top is a saddle that was converged on DFT's forces, with a negative curvature along its mode. DFT relaxations from its two sides gave the structures before and after it. Those could stop at 0.05 eV/Å, so either may be a shelf and no true minimum.", "top_above_the_reactants_eV": {"rev-vdW-DF2": 0.76, "r²SCAN+rVV10": 0.71, "optB88-vdW": 0.77, "RPBE": 0.94, "range": "0.23 eV, 29% of their mean size (0.06 eV without RPBE)"}, "reaction_energy_eV": {"rev-vdW-DF2": 0.06, "r²SCAN+rVV10": 0.16, "optB88-vdW": 0.11, "RPBE": -0.07, "range": "0.23 eV, of values near zero (0.10 eV without RPBE)", "signs": "differ, but only by RPBE's"}, "rates": {"about": "By transition-state theory, at kT/h over the highest in free energy of the top and the two sides, with no tunnelling, diffusion or count of equivalent paths. Where two fragments meet, a constant is per site, and is to be multiplied by both coverages. The adsorbate's atoms vibrate harmonically on a rigid slab, with imaginary modes and those under 50 cm⁻¹ raised to that, which understates the entropy of what is loosely bound.", "°C": [200, 300, 400], "forward": {"rev-vdW-DF2_zero_point_change_to_the_top_eV": -0.05, "rev-vdW-DF2_prefactor_over_the_top_at_300_°C_per_s": "8.8e+12", "log10_rate_constant_per_s": {"rev-vdW-DF2": [5.3, 6.7, 7.6], "r²SCAN+rVV10": [5.9, 7.2, 8.1], "optB88-vdW": [5.3, 6.6, 7.6], "RPBE": [3.4, 5.1, 6.3], "range": [2.5, 2.1, 1.8], "range_without_RPBE": [0.6, 0.6, 0.5]}}, "backward": {"rev-vdW-DF2_zero_point_change_to_the_top_eV": -0.03, "rev-vdW-DF2_prefactor_over_the_top_at_300_°C_per_s": "5.6e+12", "log10_rate_constant_per_s": {"rev-vdW-DF2": [5.5, 6.8, 7.7], "r²SCAN+rVV10": [7.2, 8.2, 8.9], "optB88-vdW": [6.1, 7.3, 8.1], "RPBE": [2.3, 4.1, 5.4], "range": [4.9, 4.1, 3.5], "range_without_RPBE": [1.7, 1.4, 1.2]}}}, "in_rev-vdW-DF2": {"apart": {"RuO(acac)*": "Ru to 3 Ru; C to 1 Ru (×2); O to 1 Ru; O to 2 Ru", "RuO*": "Ru to 3 Ru", "acac*": "C to 1 Ru (×2); O to 2 Ru (×2); C to 2 Ru"}, "along_the_path": {"before": {"eV_against_the_top_on_the_structures_mesh": -0.24, "parting_Ru1–O15_Å": 2.13, "bonded": "Ru to 3 Ru; O to 1 Ru (×2); C to 1 Ru (×2); O to 2 Ru"}, "top": {"eV_against_the_top_on_the_structures_mesh": 0.0, "parting_Ru1–O15_Å": 2.81, "bonded": "Ru to 3 Ru; H to 1 Ru; O to 1 Ru (×2); C to 1 Ru; O to 2 Ru"}, "after": {"eV_against_the_top_on_the_structures_mesh": -0.01, "parting_Ru1–O15_Å": 3.16, "bonded": "Ru to 3 Ru; H to 1 Ru; O to 1 Ru (×2); C to 1 Ru; O to 2 Ru"}}, "at_the_top": {"bonds_to_the_slab_Å": {"Ru1–Ru(s)": [2.29, 2.49, 2.58], "H4–Ru(s)": [2.01], "O7–Ru(s)": [2.07], "C8–Ru(s)": [2.25], "O15–Ru(s)": [2.14], "O16–Ru(s)": [2.01, 2.19]}, "own_bonds_Å": {"C2–H4": 1.15, "C2–C6": 1.5, "C6–O7": 1.3, "C6–C8": 1.45, "C8–C10": 1.45, "C10–C11": 1.51, "C10–O15": 1.29, "Ru1–O16": 1.95}, "bader_charge_e": -1.19, "bader_charges_e": {"Ru1": 0.37, "C2": -0.04, "C6": 0.69, "O7": -1.07, "C8": -0.14, "C10": 0.74, "C11": -0.01, "O15": -1.12, "O16": -0.88}, "work_function_eV": {"clean": 5.3, "with_it": 4.08}, "d_band_centre_of_the_bonded_atoms_when_clean_eV": -1.46, "largest_move_of_a_slab_atom_Å": 0.23, "wavenumbers_cm-1": "45i 76 84 106 112 123 143 147 188 208 218 255 268 287 326 358 389 406 444 499 522 574 604 800 873 884 951 967 976 982 1132 1189 1283 1320 1332 1365 1380 1406 1414 1419 1453 2414 2915 2951 2987 3032 3063 3078", "structure_Å": "Ru1 0.00 0.00 1.79; C2 -6.31 -1.06 2.69; H3 -6.05 -1.75 3.51; H4 -6.75 -1.80 1.94; H5 -7.10 -0.37 2.99; C6 -5.05 -0.40 2.23; O7 -4.01 -1.18 2.07; C8 -4.94 1.04 2.31; H9 -5.79 1.56 2.76; C10 -3.67 1.71 2.45; C11 -3.62 3.02 3.19; H12 -4.56 3.57 3.12; H13 -3.44 2.78 4.25; H14 -2.79 3.64 2.83; O15 -2.54 1.15 2.16; O16 1.95 -0.04 1.70; Ru(s) 1.54 -1.21 0.11; Ru(s) 0.11 1.42 -0.01; Ru(s) -1.27 -1.23 0.04; Ru(s) -6.65 -1.19 0.03; Ru(s) -3.90 -1.19 0.00; Ru(s) -5.28 1.21 0.09; Ru(s) -2.57 1.19 0.02; Ru(s) 2.78 1.17 0.08"}}, "run_times": ["a search for a fragment's poses with the learned potential PET-MAD (80 atoms): 306 s on 16 vCPUs (AMD EPYC).", "a search for a step's saddles with the learned potential PET-MAD, 2 runs (80 atoms): 1,094 to 1,436 s each on 16 vCPUs (AMD EPYC, Intel Xeon).", "rev-vdW-DF2 search for a saddle and its ends in our DFT code, with the learned potential PET-MAD choosing the steps (80 atoms): 380 s on 16 vCPUs (AMD EPYC).", "rev-vdW-DF2 relaxation of a slab in our DFT code (64 atoms): 29 s on 16 vCPUs (AMD EPYC).", "rev-vdW-DF2 single point on a slab in our DFT code, with a search for lower electronic states, 3 runs (64 to 80 atoms): 17 to 272 s each on 16 vCPUs (AMD EPYC).", "r²SCAN+rVV10 single point on a slab in our DFT code, with a search for lower electronic states, 2 runs (64 to 80 atoms): 176 to 195 s each on 16 vCPUs (AMD EPYC).", "optB88-vdW single point on a slab in our DFT code, with a search for lower electronic states, 2 runs (64 to 80 atoms): 38 to 46 s each on 16 vCPUs (AMD EPYC).", "RPBE single point on a slab in our DFT code, with a search for lower electronic states, 2 runs (64 to 80 atoms): 31 to 42 s each on 16 vCPUs (AMD EPYC).", "searches for saddles and their ends with a learned potential, and not DFT (80 atoms): 34 s on one shared H100.", "rev-vdW-DF2 force constants of an adsorbate by finite differences in our DFT code, 3 runs (80 atoms): 440 to 676 s each on 16 vCPUs (AMD EPYC)."]}